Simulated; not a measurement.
{"formula": "Rb2KMoF6", "space_group": "Fm-3m", "property": "a calculation that gave no result", "of": {"calculation": "magnetocrystalline anisotropy", "settings": {"functional": "r2SCAN", "self-consistent": false}}, "method": {"name": "magnetocrystalline anisotropy, for the crystal as relaxed in r²SCAN+U (U = 2.7 eV on Mo)", "program": "dft"}, "notes": ["The remaining notes are on the crystal's structure and ground state.", "A real form can lie above another if it is made at high pressure or temperature. DFT can also misrank two forms, as r²SCAN puts rutile above anatase, and hcp Co above bcc.", "The gap in r²SCAN+U may be too narrow, but a U on Mo or W can also open a gap in a crystal that is really a metal.", "r²SCAN+U can choose the wrong magnetic order, or give one to a crystal that really has none."], "caution": "The crystal's structure or ground state is in some doubt; see the notes after the results.", "structure": {"cell": {"a": 9.083}, "sites": [["Rb", "8c", 0.25, 0.25, 0.25], ["K", "4a", 0, 0, 0], ["Mo", "4b", 0.5, 0.5, 0.5], ["F", "24e", 0.2735, 0, 0]], "relaxed_in": "r²SCAN+U (U = 2.7 eV on Mo)", "starting_structure": "a calculated one from the Materials Project"}, "ground_state": {"method": "r²SCAN+U", "program": "dft", "energy_above_hull_meV_per_atom": 12, "magnetic_order": "ferromagnetic", "kind_of_order_is_decided_in_this_method": false}, "notes_on_the_results": {"notes": ["It gave no orbital moments. In r²SCAN the spin moments within atomic spheres are Mo 1.71, F 0.04 μB. This calculation leaves out the U, so its moments and gap differ from the ground state's. The net spin moment gives μ₀M = 0.19 T. Without spin–orbit coupling, and on a rough k-mesh, the gap is about 2.7 eV. The crystal and its order are cubic, so to second order in the coupling no direction is favoured. The fourth-order constant that is left isn't calculated. No orbital moments are given, since they come from second variation, which fails for this crystal. The finest k-mesh has 64 points, with a smearing of 0.05 eV.", "The remaining notes are on the crystal's structure and ground state.", "The crystal lies 12 meV per atom above another structure of this formula, one from our own calculations in space group I4/m.", "The magnetic order is undecided, since the lowest states are too close to rank with confidence.", "The gap depends on the order: in r²SCAN+U and on the same k-points, another state, with opposed spins and no net moment, has a gap that is 0.08 eV wider."]}, "run_times": {"this_calculation": ["r²SCAN single point with force-theorem magnetic anisotropy, stopped by an error (10 atoms, 4×4×4 k-mesh, spin-polarised): 13 s on 16 vCPUs (AMD EPYC).", "r²SCAN single point (10 atoms, 4×4×4 k-mesh, spin-polarised): 10 s on 4 vCPUs (AMD EPYC).", "Together these used 4.1 vCPU-minutes."]}}